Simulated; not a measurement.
{"formula": "SiB6", "space_group": "Pm-3m", "property": "the elastic constants, and the bulk, shear and Young's moduli, in HSE06+D3", "method": {"name": "small strains in HSE06, starting from the crystal as relaxed in HSE06+D3", "program": "dft", "run_in": "HSE06+D3", "as_run": ["The DFT code strained the relaxed crystal in HSE06+D3. Its stresses aren't corrected for its coarse k-mesh, since r²SCAN may not hold this insulator's state."], "by_quantity": ["elastic constant C₁₁, elastic constant C₁₂, elastic constant C₁₃, elastic constant C₃₃, elastic constant C₄₄, elastic constant C₆₆: HSE06+D3; from a calculation that gave no moduli"], "in_general": "The crystal is relaxed in HSE06, with D3 dispersion if its ground state is in HSE06+D3 or has layers, chains or molecules, and strained slightly along each independent direction, in its magnetic order. Each cell's atoms are relaxed on a coarse k-mesh, and r²SCAN's change of stress on a fine one corrects for that, except in magnetic, correlated or nearly gapless insulators. The moduli are Hill's means at 0 K. The DFT code relaxes the crystal and each strained cell's atoms, and gives the stresses. Our own scripts combine them and fit the constants."}, "notes": ["The DFT code strained the relaxed crystal in HSE06+D3. Its stresses aren't corrected for its coarse k-mesh, since r²SCAN may not hold this insulator's state."], "caution": "Some of these results are doubtful; see the notes after them.", "values": {"bulk_modulus_in_HSE06+D3_in_GPa": null, "shear_modulus_in_HSE06+D3_in_GPa": null, "Young's_modulus_in_HSE06+D3_in_GPa": null}, "structure": {"cell": {"a": 4.083}, "sites": [["Si", "1a", 0, 0, 0], ["B", "6f", 0.2004, 0.5, 0.5]], "relaxed_in": "HSE06+D3", "starting_structure": "a calculated one from the Materials Project"}, "notes_on_the_results": {"notes": ["Elastic constants in GPa (atoms relaxed under strains of about 1%): C₁₁ = 464, C₁₂ = 30.0, C₄₄ = −11.9.", "The crystal is mechanically unstable, and has no moduli: the strain ε₆ lowers its energy."], "on_the_method": {"caveats": ["The crystal is mechanically unstable, and has no moduli: the strain ε₆ lowers its energy.", "D3's coefficients change steeply with this crystal's size, which may have given it a false cell, energy, modulus or magnetic order.", "This cubic structure comes from an early report, and calculations find it mechanically unstable. Real SiB₆ is a far larger, disordered orthorhombic crystal."]}}, "run_times": {"this_calculation": ["HSE06+D3 relaxation in a fixed cell for the elastic constants, 3 runs (7 atoms, 108 k-points): from 4 s (1 step) to 8 s (4 steps) on 16 vCPUs, summing to 18 s."]}}